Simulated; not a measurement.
{"series": "A molecule breaks one of a surface atom's bonds (the proton's relay: H₂O; the surface: Si(100)-(2×1), with one H on each dimer atom; the site: 1; the bond: to *Si (a back bond); the atom's end groups: H; the atom's bonds to the solid: 3)", "what_changes": "the etchant", "about": "These values are gathered from the members' own records, and the series may have further members that aren't given here. A pair of members is compared in the methods that have both. The methods disagree on it if two put it in opposite orders, each by more than any stated margin, and it's otherwise too close to tell if one is within that margin. Signs are counted likewise. A percentage is null where the mean size is within the margin. Agreement between methods doesn't show that they're right.", "quantities": [{"quantity": "the barrier from the lowest earlier minimum on the surface to the saddle, in eV", "methods_and_checks": ["Plane-wave PAW DFT on slabs in the DFT code, with no zero-point terms. A learned potential proposed the structures, r²SCAN+rVV10 converged them, and any other method is a single point on those. Where 17 saddles from the same search were set against experiments, mostly for small molecules on silicon and metals, r²SCAN+rVV10's energy from the gas was off by 0.38 eV on average (70% of their mean size), and too low in 16. Against seven measured activation energies of eliminations from silanes, halodisilanes and germanes in the gas, r²SCAN+rVV10 with zero-point terms was off by 0.18 eV on average (8%), and missed our mark on the changes between like reactions (0.28 eV off, or about 100% of their mean size). On those molecules ωB97M-V (7%) and CCSD(T) (5%) met our marks. The highest step of one atom's removal didn't predict the measured activation energies of eight whole etches of Si and SiO₂, and missed our mark. Three of those, all by halogens or their atoms, had a stage for which no path to a stable product was found, and the other five were off by 0.8 eV on average (about 80%). RPBE has no dispersion term, so can put a state that dispersion binds, as it does a large adsorbed molecule, far too high. The methods' agreement is therefore also counted without it. A value “on a cluster” is a hybrid's on the slab, corrected to the named method on a cluster that is cut from it, and so isn't independent of that hybrid's."], "members": [{"member": "HF", "note": "Its own record lists a doubt.", "r²SCAN+rVV10": 1.5, "CCSD(T) on a cluster": 1.85, "HSE06-D3(BJ)": 1.53, "rev-vdW-DF2": 1.44, "RPBE": 1.62, "ωB97M-V": 1.73}, {"member": "H₂O", "note": "Its own record lists a doubt.", "r²SCAN+rVV10": 1.62, "CCSD(T) on a cluster": 2.02, "HSE06-D3(BJ)": 1.69, "rev-vdW-DF2": 1.54, "RPBE": 1.72, "ωB97M-V": 1.91}], "agreement": {"margin": 0.03, "all methods but CCSD(T) on a cluster and RPBE": {"on_each_member's_sign": {"agree": 2, "disagree": 0}, "on_each_pair's_order": {"agree": 1, "disagree": 0}}, "all methods": {"on_each_member's_sign": {"agree": 2, "disagree": 0}, "on_each_pair's_order": {"agree": 1, "disagree": 0}}, "HSE06-D3(BJ) against r²SCAN+rVV10": {"on_each_member's_sign": {"agree": 2, "disagree": 0}, "on_each_pair's_order": {"agree": 1, "disagree": 0}, "mean_difference": 0.05, "mean_absolute_difference_as_percent_of_the_mean_size": 3.2, "mean_absolute_difference_in_changes_between_members_as_percent_of_their_mean_size": 33.3}, "rev-vdW-DF2 against r²SCAN+rVV10": {"on_each_member's_sign": {"agree": 2, "disagree": 0}, "on_each_pair's_order": {"agree": 1, "disagree": 0}, "mean_difference": -0.07, "mean_absolute_difference_as_percent_of_the_mean_size": 4.5, "mean_absolute_difference_in_changes_between_members_as_percent_of_their_mean_size": 16.7}, "ωB97M-V against r²SCAN+rVV10": {"on_each_member's_sign": {"agree": 2, "disagree": 0}, "on_each_pair's_order": {"agree": 1, "disagree": 0}, "mean_difference": 0.26, "mean_absolute_difference_as_percent_of_the_mean_size": 16.7, "mean_absolute_difference_in_changes_between_members_as_percent_of_their_mean_size": 50.0}, "CCSD(T) on a cluster against r²SCAN+rVV10": {"on_each_member's_sign": {"agree": 2, "disagree": 0}, "on_each_pair's_order": {"agree": 1, "disagree": 0}, "mean_difference": 0.375, "mean_absolute_difference_as_percent_of_the_mean_size": 24.0, "mean_absolute_difference_in_changes_between_members_as_percent_of_their_mean_size": 41.7}, "RPBE against r²SCAN+rVV10": {"on_each_member's_sign": {"agree": 2, "disagree": 0}, "on_each_pair's_order": {"agree": 1, "disagree": 0}, "mean_difference": 0.11, "mean_absolute_difference_as_percent_of_the_mean_size": 7.1, "mean_absolute_difference_in_changes_between_members_as_percent_of_their_mean_size": 16.7}}}, {"quantity": "the largest rise on the whole way from the reactants to the products, any desorption included, in eV", "methods_and_checks": ["Plane-wave PAW DFT on slabs in the DFT code, with no zero-point terms. A learned potential proposed the structures, r²SCAN+rVV10 converged them, and any other method is a single point on those. Where 17 saddles from the same search were set against experiments, mostly for small molecules on silicon and metals, r²SCAN+rVV10's energy from the gas was off by 0.38 eV on average (70% of their mean size), and too low in 16. Against seven measured activation energies of eliminations from silanes, halodisilanes and germanes in the gas, r²SCAN+rVV10 with zero-point terms was off by 0.18 eV on average (8%), and missed our mark on the changes between like reactions (0.28 eV off, or about 100% of their mean size). On those molecules ωB97M-V (7%) and CCSD(T) (5%) met our marks. The highest step of one atom's removal didn't predict the measured activation energies of eight whole etches of Si and SiO₂, and missed our mark. Three of those, all by halogens or their atoms, had a stage for which no path to a stable product was found, and the other five were off by 0.8 eV on average (about 80%). RPBE has no dispersion term, so can put a state that dispersion binds, as it does a large adsorbed molecule, far too high. The methods' agreement is therefore also counted without it. A value “on a cluster” is a hybrid's on the slab, corrected to the named method on a cluster that is cut from it, and so isn't independent of that hybrid's."], "members": [{"member": "HF", "note": "Its own record lists a doubt.", "r²SCAN+rVV10": 1.5, "CCSD(T) on a cluster": 1.85, "HSE06-D3(BJ)": 1.53, "rev-vdW-DF2": 1.44, "RPBE": 1.62, "ωB97M-V": 1.73}, {"member": "H₂O", "note": "Its own record lists a doubt.", "r²SCAN+rVV10": 1.62, "CCSD(T) on a cluster": 2.02, "HSE06-D3(BJ)": 1.69, "rev-vdW-DF2": 1.54, "RPBE": 1.85, "ωB97M-V": 1.91}], "agreement": {"margin": 0.03, "all methods but CCSD(T) on a cluster and RPBE": {"on_each_member's_sign": {"agree": 2, "disagree": 0}, "on_each_pair's_order": {"agree": 1, "disagree": 0}}, "all methods": {"on_each_member's_sign": {"agree": 2, "disagree": 0}, "on_each_pair's_order": {"agree": 1, "disagree": 0}}, "HSE06-D3(BJ) against r²SCAN+rVV10": {"on_each_member's_sign": {"agree": 2, "disagree": 0}, "on_each_pair's_order": {"agree": 1, "disagree": 0}, "mean_difference": 0.05, "mean_absolute_difference_as_percent_of_the_mean_size": 3.2, "mean_absolute_difference_in_changes_between_members_as_percent_of_their_mean_size": 33.3}, "rev-vdW-DF2 against r²SCAN+rVV10": {"on_each_member's_sign": {"agree": 2, "disagree": 0}, "on_each_pair's_order": {"agree": 1, "disagree": 0}, "mean_difference": -0.07, "mean_absolute_difference_as_percent_of_the_mean_size": 4.5, "mean_absolute_difference_in_changes_between_members_as_percent_of_their_mean_size": 16.7}, "ωB97M-V against r²SCAN+rVV10": {"on_each_member's_sign": {"agree": 2, "disagree": 0}, "on_each_pair's_order": {"agree": 1, "disagree": 0}, "mean_difference": 0.26, "mean_absolute_difference_as_percent_of_the_mean_size": 16.7, "mean_absolute_difference_in_changes_between_members_as_percent_of_their_mean_size": 50.0}, "CCSD(T) on a cluster against r²SCAN+rVV10": {"on_each_member's_sign": {"agree": 2, "disagree": 0}, "on_each_pair's_order": {"agree": 1, "disagree": 0}, "mean_difference": 0.375, "mean_absolute_difference_as_percent_of_the_mean_size": 24.0, "mean_absolute_difference_in_changes_between_members_as_percent_of_their_mean_size": 41.7}, "RPBE against r²SCAN+rVV10": {"on_each_member's_sign": {"agree": 2, "disagree": 0}, "on_each_pair's_order": {"agree": 1, "disagree": 0}, "mean_difference": 0.175, "mean_absolute_difference_as_percent_of_the_mean_size": 11.2, "mean_absolute_difference_in_changes_between_members_as_percent_of_their_mean_size": 91.7}}}, {"quantity": "the saddle's energy from the gas, in eV", "methods_and_checks": ["Plane-wave PAW DFT on slabs in the DFT code, with no zero-point terms. A learned potential proposed the structures, r²SCAN+rVV10 converged them, and any other method is a single point on those. Where 17 saddles from the same search were set against experiments, mostly for small molecules on silicon and metals, r²SCAN+rVV10's energy from the gas was off by 0.38 eV on average (70% of their mean size), and too low in 16. Against seven measured activation energies of eliminations from silanes, halodisilanes and germanes in the gas, r²SCAN+rVV10 with zero-point terms was off by 0.18 eV on average (8%), and missed our mark on the changes between like reactions (0.28 eV off, or about 100% of their mean size). On those molecules ωB97M-V (7%) and CCSD(T) (5%) met our marks. The highest step of one atom's removal didn't predict the measured activation energies of eight whole etches of Si and SiO₂, and missed our mark. Three of those, all by halogens or their atoms, had a stage for which no path to a stable product was found, and the other five were off by 0.8 eV on average (about 80%). RPBE has no dispersion term, so can put a state that dispersion binds, as it does a large adsorbed molecule, far too high. The methods' agreement is therefore also counted without it. A value “on a cluster” is a hybrid's on the slab, corrected to the named method on a cluster that is cut from it, and so isn't independent of that hybrid's."], "members": [{"member": "HF", "note": "Its own record lists a doubt.", "r²SCAN+rVV10": 0.71, "CCSD(T) on a cluster": 1.17, "HSE06-D3(BJ)": 0.85, "rev-vdW-DF2": 0.77, "RPBE": 1.57, "ωB97M-V": 0.99}, {"member": "H₂O", "note": "Its own record lists a doubt.", "r²SCAN+rVV10": 0.96, "CCSD(T) on a cluster": 1.38, "HSE06-D3(BJ)": 1.1, "rev-vdW-DF2": 0.99, "RPBE": 1.85, "ωB97M-V": 1.23}], "agreement": {"margin": 0.03, "all methods but CCSD(T) on a cluster and RPBE": {"on_each_member's_sign": {"agree": 2, "disagree": 0}, "on_each_pair's_order": {"agree": 1, "disagree": 0}}, "all methods": {"on_each_member's_sign": {"agree": 2, "disagree": 0}, "on_each_pair's_order": {"agree": 1, "disagree": 0}}, "HSE06-D3(BJ) against r²SCAN+rVV10": {"on_each_member's_sign": {"agree": 2, "disagree": 0}, "on_each_pair's_order": {"agree": 1, "disagree": 0}, "mean_difference": 0.14, "mean_absolute_difference_as_percent_of_the_mean_size": 16.8, "mean_absolute_difference_in_changes_between_members_as_percent_of_their_mean_size": 0.0}, "rev-vdW-DF2 against r²SCAN+rVV10": {"on_each_member's_sign": {"agree": 2, "disagree": 0}, "on_each_pair's_order": {"agree": 1, "disagree": 0}, "mean_difference": 0.045, "mean_absolute_difference_as_percent_of_the_mean_size": 5.4, "mean_absolute_difference_in_changes_between_members_as_percent_of_their_mean_size": 12.0}, "ωB97M-V against r²SCAN+rVV10": {"on_each_member's_sign": {"agree": 2, "disagree": 0}, "on_each_pair's_order": {"agree": 1, "disagree": 0}, "mean_difference": 0.275, "mean_absolute_difference_as_percent_of_the_mean_size": 32.9, "mean_absolute_difference_in_changes_between_members_as_percent_of_their_mean_size": 4.0}, "CCSD(T) on a cluster against r²SCAN+rVV10": {"on_each_member's_sign": {"agree": 2, "disagree": 0}, "on_each_pair's_order": {"agree": 1, "disagree": 0}, "mean_difference": 0.44, "mean_absolute_difference_as_percent_of_the_mean_size": 52.7, "mean_absolute_difference_in_changes_between_members_as_percent_of_their_mean_size": 16.0}, "RPBE against r²SCAN+rVV10": {"on_each_member's_sign": {"agree": 2, "disagree": 0}, "on_each_pair's_order": {"agree": 1, "disagree": 0}, "mean_difference": 0.875, "mean_absolute_difference_as_percent_of_the_mean_size": 104.8, "mean_absolute_difference_in_changes_between_members_as_percent_of_their_mean_size": 12.0}}}, {"quantity": "the adsorption energy, in eV", "methods_and_checks": ["Plane-wave PAW DFT on slabs in the DFT code, with no zero-point terms. A learned potential proposed the structures, r²SCAN+rVV10 converged them, and any other method is a single point on those. Where 17 saddles from the same search were set against experiments, mostly for small molecules on silicon and metals, r²SCAN+rVV10's energy from the gas was off by 0.38 eV on average (70% of their mean size), and too low in 16. Against seven measured activation energies of eliminations from silanes, halodisilanes and germanes in the gas, r²SCAN+rVV10 with zero-point terms was off by 0.18 eV on average (8%), and missed our mark on the changes between like reactions (0.28 eV off, or about 100% of their mean size). On those molecules ωB97M-V (7%) and CCSD(T) (5%) met our marks. The highest step of one atom's removal didn't predict the measured activation energies of eight whole etches of Si and SiO₂, and missed our mark. Three of those, all by halogens or their atoms, had a stage for which no path to a stable product was found, and the other five were off by 0.8 eV on average (about 80%). RPBE has no dispersion term, so can put a state that dispersion binds, as it does a large adsorbed molecule, far too high. The methods' agreement is therefore also counted without it. A value “on a cluster” is a hybrid's on the slab, corrected to the named method on a cluster that is cut from it, and so isn't independent of that hybrid's."], "members": [{"member": "HF", "note": "Its own record lists a doubt.", "r²SCAN+rVV10": -0.78, "CCSD(T) on a cluster": -0.68, "HSE06-D3(BJ)": -0.68, "rev-vdW-DF2": -0.67, "RPBE": -0.05, "ωB97M-V": -0.74}, {"member": "H₂O", "note": "Its own record lists a doubt.", "r²SCAN+rVV10": -0.66, "CCSD(T) on a cluster": -0.63, "HSE06-D3(BJ)": -0.59, "rev-vdW-DF2": -0.56, "RPBE": 0.13, "ωB97M-V": -0.68}], "agreement": {"margin": 0.03, "all methods but CCSD(T) on a cluster and RPBE": {"on_each_member's_sign": {"agree": 2, "disagree": 0}, "on_each_pair's_order": {"agree": 1, "disagree": 0}}, "all methods": {"on_each_member's_sign": {"agree": 1, "disagree": 1}, "on_each_pair's_order": {"agree": 1, "disagree": 0}}, "HSE06-D3(BJ) against r²SCAN+rVV10": {"on_each_member's_sign": {"agree": 2, "disagree": 0}, "on_each_pair's_order": {"agree": 1, "disagree": 0}, "mean_difference": 0.085, "mean_absolute_difference_as_percent_of_the_mean_size": 11.8, "mean_absolute_difference_in_changes_between_members_as_percent_of_their_mean_size": 25.0}, "rev-vdW-DF2 against r²SCAN+rVV10": {"on_each_member's_sign": {"agree": 2, "disagree": 0}, "on_each_pair's_order": {"agree": 1, "disagree": 0}, "mean_difference": 0.105, "mean_absolute_difference_as_percent_of_the_mean_size": 14.6, "mean_absolute_difference_in_changes_between_members_as_percent_of_their_mean_size": 8.3}, "ωB97M-V against r²SCAN+rVV10": {"on_each_member's_sign": {"agree": 2, "disagree": 0}, "on_each_pair's_order": {"agree": 1, "disagree": 0}, "mean_difference": 0.01, "mean_absolute_difference_as_percent_of_the_mean_size": 4.2, "mean_absolute_difference_in_changes_between_members_as_percent_of_their_mean_size": 50.0}, "CCSD(T) on a cluster against r²SCAN+rVV10": {"on_each_member's_sign": {"agree": 2, "disagree": 0}, "on_each_pair's_order": {"agree": 1, "disagree": 0}, "mean_difference": 0.065, "mean_absolute_difference_as_percent_of_the_mean_size": 9.0, "mean_absolute_difference_in_changes_between_members_as_percent_of_their_mean_size": 58.3}, "RPBE against r²SCAN+rVV10": {"on_each_member's_sign": {"agree": 1, "disagree": 1}, "on_each_pair's_order": {"agree": 1, "disagree": 0}, "mean_difference": 0.76, "mean_absolute_difference_as_percent_of_the_mean_size": 105.6, "mean_absolute_difference_in_changes_between_members_as_percent_of_their_mean_size": 50.0}}}, {"quantity": "the reaction energy, in eV", "methods_and_checks": ["Plane-wave PAW DFT on slabs in the DFT code, with no zero-point terms. A learned potential proposed the structures, r²SCAN+rVV10 converged them, and any other method is a single point on those. Where 17 saddles from the same search were set against experiments, mostly for small molecules on silicon and metals, r²SCAN+rVV10's energy from the gas was off by 0.38 eV on average (70% of their mean size), and too low in 16. Against seven measured activation energies of eliminations from silanes, halodisilanes and germanes in the gas, r²SCAN+rVV10 with zero-point terms was off by 0.18 eV on average (8%), and missed our mark on the changes between like reactions (0.28 eV off, or about 100% of their mean size). On those molecules ωB97M-V (7%) and CCSD(T) (5%) met our marks. The highest step of one atom's removal didn't predict the measured activation energies of eight whole etches of Si and SiO₂, and missed our mark. Three of those, all by halogens or their atoms, had a stage for which no path to a stable product was found, and the other five were off by 0.8 eV on average (about 80%). RPBE has no dispersion term, so can put a state that dispersion binds, as it does a large adsorbed molecule, far too high. The methods' agreement is therefore also counted without it. A value “on a cluster” is a hybrid's on the slab, corrected to the named method on a cluster that is cut from it, and so isn't independent of that hybrid's."], "members": [{"member": "HF", "note": "Its own record lists a doubt. It's to the lowest product found. The path's own is -0.51 eV in r²SCAN+rVV10. ", "r²SCAN+rVV10": -0.63, "CCSD(T) on a cluster": -0.53, "HSE06-D3(BJ)": -0.43, "rev-vdW-DF2": -0.55, "RPBE": -0.17, "ωB97M-V": -0.65}, {"member": "H₂O", "note": "Its own record lists a doubt. It's to the lowest product found. The path's own is -0.06 eV in r²SCAN+rVV10. ", "r²SCAN+rVV10": -0.14, "CCSD(T) on a cluster": -0.1, "HSE06-D3(BJ)": 0.0, "rev-vdW-DF2": -0.09, "RPBE": 0.36, "ωB97M-V": -0.2}], "agreement": {"margin": 0.03, "all methods but CCSD(T) on a cluster and RPBE": {"on_each_member's_sign": {"agree": 1, "disagree": 0, "too_close_to_tell": 1}, "on_each_pair's_order": {"agree": 1, "disagree": 0}}, "all methods": {"on_each_member's_sign": {"agree": 1, "disagree": 1}, "on_each_pair's_order": {"agree": 1, "disagree": 0}}, "HSE06-D3(BJ) against r²SCAN+rVV10": {"on_each_member's_sign": {"agree": 1, "disagree": 0, "too_close_to_tell": 1}, "on_each_pair's_order": {"agree": 1, "disagree": 0}, "mean_difference": 0.17, "mean_absolute_difference_as_percent_of_the_mean_size": 44.2, "mean_absolute_difference_in_changes_between_members_as_percent_of_their_mean_size": 12.2}, "rev-vdW-DF2 against r²SCAN+rVV10": {"on_each_member's_sign": {"agree": 2, "disagree": 0}, "on_each_pair's_order": {"agree": 1, "disagree": 0}, "mean_difference": 0.065, "mean_absolute_difference_as_percent_of_the_mean_size": 16.9, "mean_absolute_difference_in_changes_between_members_as_percent_of_their_mean_size": 6.1}, "ωB97M-V against r²SCAN+rVV10": {"on_each_member's_sign": {"agree": 2, "disagree": 0}, "on_each_pair's_order": {"agree": 1, "disagree": 0}, "mean_difference": -0.04, "mean_absolute_difference_as_percent_of_the_mean_size": 10.4, "mean_absolute_difference_in_changes_between_members_as_percent_of_their_mean_size": 8.2}, "CCSD(T) on a cluster against r²SCAN+rVV10": {"on_each_member's_sign": {"agree": 2, "disagree": 0}, "on_each_pair's_order": {"agree": 1, "disagree": 0}, "mean_difference": 0.07, "mean_absolute_difference_as_percent_of_the_mean_size": 18.2, "mean_absolute_difference_in_changes_between_members_as_percent_of_their_mean_size": 12.2}, "RPBE against r²SCAN+rVV10": {"on_each_member's_sign": {"agree": 1, "disagree": 1}, "on_each_pair's_order": {"agree": 1, "disagree": 0}, "mean_difference": 0.48, "mean_absolute_difference_as_percent_of_the_mean_size": 124.7, "mean_absolute_difference_in_changes_between_members_as_percent_of_their_mean_size": 8.2}}}]}